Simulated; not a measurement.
{"formula": "CuAuF4", "space_group": "P-1", "property": "lattice thermal conductivity", "of": {"temperature_K": 600}, "method": {"name": "the phonons' Boltzmann equation with three-phonon, four-phonon and isotope scattering but none by spins, and wave-like tunnelling between branches, on forces from r²SCAN", "program": "The DFT code, phono3py 4.13 and FourPhonon 1.3, with our own scripts for the force constants", "known_error": "In our tests near 300 K, some in PBEsol, crystals that were too anharmonic for this method or had imaginary modes came out at 0.3 to 4 times the measured value."}, "notes": ["The crystal is taken as perfectly ordered, and any mixing of its elements on one kind of site, as in a solid solution, would usually lower the conductivity, and greatly if their masses differ widely.", "The forces are those of the antiferromagnetic state that was calculated, at 0 K. Heat that the spins carry is left out, and so is their scattering of phonons. That scattering would lower the lattice's part, above all where the spins are disordered. In our test at 300 K, MnF₂, MnO and MnTe, and NiO and Fe₂O₃ with a U, came out at 0.7 to 1.4 times their measured conductivities, but Cr₂O₃ at 3.4 times.", "Wavevectors q are in the reciprocal axes of the conventional cell.", "The values leave out spin–orbit coupling.", "The remaining notes are on the crystal's structure and ground state.", "r²SCAN can choose the wrong magnetic order, or give one to a crystal that really has none."], "caution": "Some of these results are doubtful; see the notes after them.", "structure": {"cell": {"a": 5.341, "b": 5.579, "c": 6.083, "alpha": 69.4, "beta": 81.3, "gamma": 87.87}, "sites": [["Cu", "1a", 0, 0, 0], ["Cu", "1e", 0.5, 0.5, 0], ["Au", "2i", 0.2351, 0.6216, 0.5415], ["F", "2i", 0.1774, 0.9488, 0.2601], ["F", "2i", 0.2434, 0.2724, 0.825], ["F", "2i", 0.2687, 0.4474, 0.2771], ["F", "2i", 0.2753, 0.7527, 0.8265]], "relaxed_in": "r²SCAN", "starting_structure": "a calculated one from the Alexandria database"}, "values": {"conductivity_W_per_m_K": null}, "ground_state": {"method": "r²SCAN", "program": "dft", "energy_above_hull_meV_per_atom": 101, "magnetic_order": "antiferromagnetic"}, "notes_on_the_results": {"notes": ["The conductivity isn't settled, since in displacements as large as thermal motion's at 600 K the cubic forces are 33.1% of the harmonic ones, and we trust force constants of the lattice at rest only up to 30%. The fitted force constants give no imaginary phonon.", "Its phonons' widths are on average 11.4% of their frequencies, where we trust this perturbation theory only up to 8%. The solution itself came to 0.94 W/(m K), as a mean over directions. That and the figures below may be far off, and count as no values. In our tests, crystals that were too anharmonic mostly came out at 0.4 to 0.9 times their measured conductivities, but CuI at 4 times. The force constants were fitted to the forces in 70 randomly displaced supercells, with Born charges found by perturbation theory with PBEsol+U, on the crystal as relaxed in that, with a U of 2.5 eV on Au and 7 eV on Cu.", "By direction, the solution came to 0.59 W/(m K) along a, 0.80 along b and 1.24 along c, and its principal values are 0.55, 0.74 and 1.55. The lowest lies 12° from the normal to b and c.", "The heat capacity is 2.86 MJ/(m³ K). In displacements as large as classical thermal motion's, the cubic forces are 33% of the harmonic ones. The strongest bonds set that figure, which says little of a loosely held atom. Over all the modes, most of which carry little heat, the phonons' widths are on average 11.4% of their frequencies. Four-phonon collisions make 28% of the scattering of those that carry the heat.", "Half of the heat is carried by phonons below 42 cm⁻¹, and nine tenths below 201, in a spectrum that reaches 555. Half is carried by free paths of over 2.9 nm, in modes that hold 1.8% of the heat capacity. Half is carried by phonons that are faster than 1.5 km/s, and half by those that live longer than 1.8 ps. These medians follow whichever modes still carry the heat, so more scattering can raise them. Those figures are of the mean over directions. In the worst one, half of the heat is carried by modes that hold 0.83% of the heat capacity, and the carriers' velocities have a median component that way of 0.88 km/s, and their lifetimes a median of 2.2 ps. In the best, those are 1.3%, 1.3 km/s and 1.8 ps.", "By frequency, in steps of 50 cm⁻¹ from zero, the shares of the heat are 61, 20, 6, 3, 1, 2, 2 and 1%, with 4% above 400. By branch, counted from the lowest at each wavevector, the first 6 carry 18, 25, 21, 6, 4 and 2%, and the other 30 together 24%.", "These are the 8 modes with the largest shares of the heat on this mesh of 729 wavevectors, each with its number of equivalent wavevectors, its frequency, speed and lifetime, and their joint share: branch 3 at q = (0, 0, 1/9), ×2, 31 cm⁻¹, 4.7 km/s, 5.4 ps, 2.6%; branch 2 at q = (1/9, 0, 0), ×2, 10 cm⁻¹, 1.8 km/s, 29 ps, 2.4%; branch 3 at q = (0, 1/9, 0), ×2, 24 cm⁻¹, 4.0 km/s, 5.5 ps, 2.1%; branch 3 at q = (1/9, 0, 1/9), ×2, 36 cm⁻¹, 4.5 km/s, 4.1 ps, 1.9%; branch 1 at q = (0, 0, 1/9), ×2, 9 cm⁻¹, 1.4 km/s, 31 ps, 1.4%; branch 3 at q = (1/9, 1/9, 1/9), ×2, 27 cm⁻¹, 3.2 km/s, 4.5 ps, 1.0%; branch 3 at q = (1/9, 1/9, 0), ×2, 24 cm⁻¹, 2.9 km/s, 5.1 ps, 0.9%; branch 3 at q = (1/9, 0, 0), ×2, 18 cm⁻¹, 2.4 km/s, 5.9 ps, 0.9%. The modes nearest Γ also stand for the longer waves that the mesh misses, so their shares, and those of the lowest frequencies, depend on the mesh. The four-phonon rates are sampled at random, so the lifetime and share of a mode that is scattered mostly that way can be far off.", "It would be 24% higher without four-phonon scattering, the same with one isotope of each element, and the same by relaxation times, which treat every collision as resisting the flow. Tunnelling between modes gives 45% of it, or 0.42 W/(m K), which is left out of the shares of the heat above. Our own correction for the longest sound waves, which phono3py's mesh samples poorly, gives 6% of the conductivity. In grains of 100 nm, whose walls scatter every phonon, it is 0.91 W/(m K), or 97% as much. That includes 0.43 W/(m K) of tunnelling, which was calculated again with the walls' scattering added to the modes' widths. Of the heat in those grains, tunnelling aside, half is carried below 44 cm⁻¹ and nine tenths below 214, and the lowest three branches carry 61%. With tunnelling, the conductivity within such a grain is 0.56 W/(m K) along a, 0.77 along b and 1.19 along c. Tunnelling isn't calculated again for the mean values without four-phonon scattering and with one isotope of each element, but is held at 0.42 W/(m K).", "By the fitted force constants, the lowest optical mode at Γ is 39 cm⁻¹, moving the atoms mostly along b, with 69% of its kinetic energy on Au and 31% on F; and the lowest mode of the waves that double the cell, at q = (1/2, 0, 0), is 27 cm⁻¹, moving the atoms mostly along b, with 73% of its kinetic energy on Au and 19% on F. Under 40 cm⁻¹ the fit can be off by tens of cm⁻¹, and can hide a weak instability. A mode can be low because its atoms are heavy, so these shares needn't show which atom is held most loosely.", "At 600 K its phonons are strongly damped. Heat then also shifts their frequencies, which is left out, and can change the value by a third or more.", "A separate calculation of its harmonic spectrum, by frozen waves, found no imaginary mode at its own wavevectors.", "The remaining notes are on the crystal's structure and ground state.", "The crystal's relaxation began in space group C2/c with 12 atoms in the primitive cell, and didn't keep that symmetry.", "Without a U, the gap in r²SCAN of a compound with moments on an open d shell can be several times too narrow."]}, "run_times": {"this_property": ["Drawing of randomly displaced supercells: 2 s on 4 vCPUs (AMD EPYC).", "r²SCAN single point, 74 runs (spin-polarised): from 16 s (72 atoms, 6 k-points) to 3.7 min (120 atoms, 2×2×2 k-mesh) on 16 vCPUs, summing to 78 min.", "PBEsol+U single point, 3 runs (24 atoms, spin-polarised): from 5 s (36 k-points) to 24 s (120 k-points) on 16 vCPUs, summing to 34 s.", "PBEsol+U single point, 2 runs (24 atoms, 18 k-points, spin-polarised, light settings): 21 to 23 s each on 4 vCPUs (Intel Xeon).", "PBEsol+U search for the lowest filling of the orbitals, 2 runs (24 atoms, 12 k-points, spin-polarised, light settings): 39 to 73 s each on 4 vCPUs (Intel Xeon).", "PBEsol+U relaxation (24 atoms, 36 k-points, spin-polarised, 6 steps): 16 s on 16 vCPUs (AMD EPYC).", "PBEsol+U single point with band energies, 2 runs (24 atoms, 120 k-points, spin-polarised): 23 s (bands at 29 k-points) and 40 s (bands at 125 k-points) on 16 vCPUs (AMD EPYC).", "PBEsol+U DFPT permittivity and Born charges with their ground state (24 atoms, 80 k-points, further k-points of its own for the field's response, spin-polarised): 2.4 min on 16 vCPUs (AMD EPYC).", "phono3py and FourPhonon, phonon Boltzmann transport with three-phonon scattering and randomly sampled four-phonon processes, after a fit of force constants to given forces (12 atoms, 729 three-phonon q-points): 9.0 min on 16 vCPUs (Intel Xeon).", "Together these used 25 vCPU-hours."]}}